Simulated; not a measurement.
{"formula": "Mg2In3Ga2", "space_group": "P-1", "property": "optical response and colour of a metal", "method": {"name": "r²SCAN", "program": "dft", "known_error": "In our tests on 21 metals, its reflectance near 633 nm missed the measured one by 4 percentage points in the median, but by 19 to 28 in copper, TiN and AuAl₂, and in an earlier test by 38 in VN."}, "notes": ["The spectrum is that of independent particles, without local fields or spin–orbit coupling. The free electrons' damping isn't calculated, but taken as 0.1 eV. The transitions between bands are smeared by 0.1 eV, and their lifetimes, which would smooth peaks and dips, are left out.", "A reflectance is a flat surface's at normal incidence, and the colour is that of its mirror reflection in daylight. They and ε are means over polarisations. The film is free-standing and has that mean ε, and the sunlight is AM1.5G. The sphere is far smaller than the wavelength, and a value for a range is a mean over photon energy.", "The lowest plasmon is taken as the first energy at which ε₁ rises through zero with an ε₂ under 2, or under 5 if that zero is sharp. The strongest peak of energy loss can lie far higher. Over 8 eV ε₁ often grazes zero, so the plasmon can be many eV wide, and another zero could have counted. Its energy hasn't been tested against measurement."], "caution": "The crystal's structure or ground state is in some doubt; see the notes after the results.", "structure": {"cell": {"a": 5.279, "b": 5.804, "c": 5.525, "alpha": 104.04, "beta": 101, "gamma": 75.87}, "sites": [["Mg", "2i", 0.5136, 0.8002, 0.7196], ["In", "1a", 0, 0, 0], ["In", "2i", 0.0245, 0.2776, 0.6007], ["Ga", "2i", 0.4464, 0.6779, 0.1807]], "relaxed_in": "r²SCAN", "starting_structure": "a calculated one from the Alexandria database"}, "values": {"unscreened_plasma_energy_of_free_electrons_eV": 6.01, "least_unscreened_plasma_energy_over_polarisations_eV": 4.86, "polarisation_of_plasmon_and_onset": "in the direction in which the crystal conducts best", "lowest_plasmon_eV": 12.04, "interband_onset_eV": null, "reflectance_percent": {"450 nm": 78, "550 nm": 78, "633 nm": 77, "650 nm": 77}, "permittivity_at_633_nm": {"ε1": -28, "ε2": 34}, "interband_ε2": {"0.5 eV": 106, "0.75 eV": 82, "1 eV": 69, "1.25 eV": 58, "1.5 eV": 50, "2 eV": 31, "3 eV": 12, "5 eV": 2.1}, "plasmonic_quality_−ε1/ε2_at_633_nm": 0.82, "colour_CIELAB": {"L*": 91, "a*": 0, "b*": -1, "C*": 1}, "sunlight_absorbed_by_an_opaque_piece_percent": 23, "daylight_through_a_10_nm_film_percent": 12, "width_of_hyperbolic_range_eV": 0.0, "absorption_of_a_small_sphere_in_water_um2_per_um3": {"400 to 700 nm": 6.9, "700 to 1350 nm": 2.3}, "mean_interband_ε2_from_800_to_2500_nm": 71}, "ground_state": {"method": "r²SCAN", "program": "dft", "energy_above_hull_meV_per_atom": 69, "magnetic_order": "none"}, "notes_on_the_results": {"notes": ["The free electrons' plasma energy is 6.01 eV (6.6 at 23° from a, 6.4 at 36° from b and 4.9 at 53° from c). The plasmon is given for light polarised in the direction in which the crystal conducts best. With the transitions between bands, the lowest plasmon lies at 12.04 eV, where that polarisation's ε₁ rises through zero and ε₂, with the free electrons' part, is 0.10.", "For light polarised in the direction in which the crystal conducts best, the ε₂ of the transitions between bands is already over 1 at 0.3 eV, the lowest energy that is looked at, so no onset is given. A clear window, in which it stays under 1 just above the plasmon, is looked for only where the plasmon lies under 5 eV.", "At 633 nm, by axis, ε is −37 + 32i at 29° from a, −30 + 31i at 30° from c and −16 + 38i at 45° from b. Depending on the polarisation, the reflectance runs from 71 to 82%, a contrast of 11 points.", "The absorption of a small sphere of it in water has no strong, clear peak between 0.5 and 5 eV, but rises to 80 μm² per μm³ by 5 eV. The sphere's plasmon needs ε₁ near −3.5 and a small ε₂.", "From 1.15 eV to 1.52 eV, ε₁ is negative for one polarisation and positive for another. But to count as hyperbolic it has to be larger in size than ε₂ in both, and no such range is 0.05 eV wide. Within that stretch it comes nearest at 1.40 eV, where ε is −48 + 60i at 38° from a and 2.5 + 47i at 42° from b.", "The remaining notes are on the crystal's structure and ground state.", "The crystal's relaxation moved far from the starting structure."]}, "run_times": {"this_property": ["r²SCAN single point with independent-particle optics (7 atoms, 432 k-points, 89 bands, k·p interpolation between the k-points): 34 s on 16 vCPUs (AMD EPYC)."]}}